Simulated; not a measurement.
{"formula": "LaYSbO2", "space_group": "I4mm", "property": "electric field gradients and quadrupole couplings", "method": {"name": "r²SCAN", "program": "dft", "known_error": "In our tests on 74 crystals, 83 quadrupole couplings of various elements lay typically 10% from the measured ones, and within 25% four times in five, though small ones can be far off."}, "notes": ["The gradients are for atoms at rest. Vzz is the tensor's principal value of largest size. A coupling is the size of eQVzz/h, for the isotope's tabulated quadrupole moment Q (Stone, IAEA, INDC(NDS)-0833, 2021).", "Spin–orbit coupling is left out, which can move the gradients at and beside Sb. In our tests it moved some heavy elements' by next to nothing, and Bi's in Bi₂Se₃ by over half."], "caution": "Some of these results are doubtful; see the notes after them.", "structure": {"cell": {"a": 3.942, "c": 13.707}, "sites": [["La", "2a", 0, 0, 0], ["Y", "2a", 0, 0, 0.3288], ["Sb", "2a", 0, 0, 0.6688], ["O", "4b", 0, 0.5, 0.4066]], "relaxed_in": "r²SCAN", "starting_structure": "a calculated one from the Open Quantum Materials Database"}, "values": {"sites": {"La": {"Vzz_1e21_V_per_m2": 0.76, "asymmetry": 0.0, "isotope": "139La", "quadrupole_coupling_size_MHz": 3.77, "highest_NQR_line_MHz": 0.808}, "Y": {"Vzz_1e21_V_per_m2": 7.1, "asymmetry": 0.0}, "Sb": {"Vzz_1e21_V_per_m2": -36.2, "asymmetry": 0.0, "Vzz_axis": "along c", "isotope": "121Sb", "quadrupole_coupling_size_MHz": 476, "highest_NQR_line_MHz": 143}, "O": {"Vzz_1e21_V_per_m2": -1.28, "asymmetry": 0.41, "isotope": "17O", "quadrupole_coupling_size_MHz": 0.79, "highest_NQR_line_MHz": 0.23}}}, "ground_state": {"method": "r²SCAN", "program": "dft", "energy_above_hull_meV_per_atom": 44, "magnetic_order": "none"}, "notes_on_the_results": {"notes": ["By Löwdin's projections, Sb's p orbital along the axis of Vzz holds 1.48 electrons, and the two across it 1.17 each on average. These counts move charge from anions to cations, so they compare only between sites with like neighbours, and to about 0.03 electron. In our tests such counts followed large changes of a gradient, but not always those of about 10%.", "At La, Y and O, a coarser mesh of k-points may change the gradient by up to a quarter, or by 0.04 × 10²¹ V/m² where it is small."]}, "run_times": {"this_property": ["r²SCAN single point with electric field gradients, 2 runs (5 atoms): 28 s (1,728 k-points) and 52 s (3,888 k-points) on 4 vCPUs (AMD EPYC).", "r²SCAN single point (5 atoms, 800 k-points): 16 s on 4 vCPUs (Intel Xeon).", "Together these used 6.4 vCPU-minutes."]}}